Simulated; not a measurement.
{"formula": "K3VO2(SO4)2", "space_group": "P2_1", "property": "Seebeck coefficient against doping and temperature", "of": {"carriers": "electrons"}, "method": {"name": "Boltzmann equation at a constant relaxation time, on r²SCAN's bands with spin–orbit coupling", "program": "The DFT code and BoltzTraP2 26.3.1", "known_error": "In our only tests with gaps over 1 eV in r²SCAN, on three oxides and TiCoSb, whose gaps reach 2.2 eV, it fell short of all 14 measured coefficients, typically by a third. Our checks add no k-points between the lines that a note describes, so a value can occasionally be off by several times what they show, above all where many bands cross near an edge, as in a supercell."}, "notes": ["Each mass is that of one parabolic band with as many electrons and the same conductivity or Seebeck coefficient.", "While one sign of carrier conducts, the coefficient depends on how the relaxation time changes with energy, and not on its length. The second set of values has scattering in proportion to the density of states, which in doped crystals missed measurements by more, nearly always falling short, and sometimes had the wrong sign.", "Doping only moves the Fermi level in the static crystal's bands, which is crude at 10²¹ per cm³. Phonon drag and polarons are left out, and whether the crystal can be so doped or so heated isn't calculated.", "The remaining notes are on the crystal's structure and ground state.", "In a chromate or an alkali metal's vanadate, the gap in r²SCAN can be too wide, as four were by 15 to 23% in our tests."], "caution": "Some of these results are doubtful; see the notes after them.", "structure": {"cell": {"a": 7.369, "b": 7.23, "c": 10.007, "beta": 104.27}, "sites": [["K", "2a", 0.0128, 0, 0.2333], ["K", "2a", 0.2856, 0.5651, 0.4508], ["K", "2a", 0.4157, 0.2628, 0.0901], ["V", "2a", 0.2497, -0.0112, 0.6462], ["S", "2a", 0.0525, 0.9662, 0.8452], ["S", "2a", 0.4642, 0.2995, 0.7537], ["O", "2a", 0.0572, 0.1334, 0.7586], ["O", "2a", 0.0788, 0.9517, 0.5121], ["O", "2a", 0.1198, 0.0033, 0.9912], ["O", "2a", 0.1294, 0.3751, 0.1923], ["O", "2a", 0.1938, 0.8403, 0.7964], ["O", "2a", 0.3268, 0.2379, 0.6162], ["O", "2a", 0.3611, 0.8499, 0.2794], ["O", "2a", 0.3783, 0.4535, 0.81], ["O", "2a", 0.4224, 0.8598, 0.6267], ["O", "2a", 0.4768, 0.1321, 0.8406]], "relaxed_in": "r²SCAN", "starting_structure": "a calculated one from the Materials Project"}, "values": {"net_doping_per_cm3": [1e+18, 1e+19, 1e+20, 1e+21], "seebeck_coefficient_microvolt_per_K": {"300 K": [-802, -604, -405, -201], "600 K": [-862, -664, -465, -268], "900 K": [-882, -684, -486, -286]}, "seebeck_coefficient_with_scattering_by_density_of_states_microvolt_per_K": {"300 K": [-838, -640, -441, -242], "600 K": [-908, -710, -511, -313], "900 K": [-911, -712, -514, -313]}, "seebeck_coefficient_by_axis_microvolt_per_K": {"best conducting": {"300 K": [-784, -586, -387, -179], "600 K": [-817, -619, -511, -313], "900 K": [-906, -708, -509, -308]}, "second": {"300 K": [-838, -640, -441, -244], "600 K": [-908, -709, -420, -219], "900 K": [-849, -651, -452, -254]}, "third": {"300 K": [-789, -590, -392, -189], "600 K": [-850, -652, -454, -256], "900 K": [-872, -673, -475, -276]}}, "conductivity_over_relaxation_time_1e18_per_ohm_m_s": {"300 K": [8.2e-05, 0.00082, 0.0081, 0.074], "600 K": [5.8e-05, 0.00058, 0.0058, 0.055], "900 K": [5e-05, 0.0005, 0.005, 0.049]}, "conductivity_over_relaxation_time_by_axis_1e18_per_ohm_m_s": {"best conducting": {"300 K": [0.00016, 0.0016, 0.016, 0.14], "600 K": [8.6e-05, 0.00085, 0.0085, 0.086], "900 K": [8.6e-05, 0.00086, 0.0086, 0.087]}, "second": {"300 K": [8.1e-05, 0.00081, 0.008, 0.076], "600 K": [8.5e-05, 0.00085, 0.0085, 0.078], "900 K": [6.1e-05, 0.00061, 0.0061, 0.057]}, "third": {"300 K": [4.5e-06, 4.5e-05, 0.00045, 0.004], "600 K": [2.9e-06, 2.9e-05, 0.00029, 0.0027], "900 K": [2.4e-06, 2.4e-05, 0.00024, 0.0023]}}, "fermi_level_above_the_conduction_band_bottom_eV": {"300 K": [-0.22, -0.16, -0.1, -0.04], "600 K": [-0.46, -0.34, -0.22, -0.09], "900 K": [-0.7, -0.52, -0.34, -0.16]}, "conductivity_mass_in_electron_masses": {"300 K": [340, 350, 350, 380], "600 K": [490, 490, 490, 510], "900 K": [560, 560, 570, 580]}, "seebeck_mass_in_electron_masses": {"300 K": [11, 11, 11, 9.7], "600 K": [8.7, 8.7, 8.7, 8.5], "900 K": [6.8, 6.8, 6.8, 6.5]}, "highest_power_factor_over_relaxation_time_1e10_W_per_m_K2_s": {"300 K": 0.3, "600 K": 0.4, "900 K": 0.4}, "doping_at_that_power_factor_per_cm3": {"300 K": 1e+21, "600 K": 1e+21, "900 K": 1e+21}, "seebeck_coefficient_at_that_power_factor_microvolt_per_K": {"300 K": -201, "600 K": -268, "900 K": -286}, "gap_of_these_bands_eV": 3.88}, "ground_state": {"method": "r²SCAN", "program": "dft", "energy_above_hull_meV_per_atom": 7, "magnetic_order": "none"}, "notes_on_the_results": {"notes": ["The electrons are so heavy that they may hop rather than move in bands, which the calculation assumes.", "The bands have a gap of 3.88 eV, against a gap of 3.89 eV without spin–orbit coupling.", "Within 0.3 eV of their bottom, the conduction bands have minima at Γ (one valley), at the zone-boundary point k = (0, 0.5, 0.5) (one valley, 0.01 eV higher), at Γ (one valley, 0.09 eV higher), at the zone-boundary point k = (0.5, 0.5, 0) (one valley, 0.14 eV higher) and further off at other points. Here k is in the reciprocal axes of the conventional cell. Valleys with a barrier of under 15 meV between them count as one. Where two bands cross, the interpolation can make the crossing look like a valley.", "The sums count the calculated bands' states within 1.2 eV of the band edges, with BoltzTraP2's limit on the Fermi function's argument (fd._FD_XMAX) set to 60. For the second set, our script finds the mean squared velocity at each energy in bins of 0.005 meV, on up to eight randomly shifted k-meshes.", "BoltzTraP2 interpolated the bands from 100 k-points that symmetry leaves distinct, and misses further points near the edges by about 1 meV. The crystal's lattice planes lie up to 9.7 Å apart, so each k-point near a band edge was put on a line of 12 across the zone, at right angles to those planes. As a check, the sums were repeated with lines of half as many, and with a Fourier series that is smoother from one line to the next, each time with other random shifts. That changes the given tables of Seebeck coefficients and conductivities by 5% or less, with a coefficient's size taken as at least 86 μV/K and at most 500.", "The values without an axis are for grains of all orientations side by side. In so low a symmetry the axes are the conductivity's principal ones, which are found anew at each doping and temperature. It can conduct under 5% as well along the third as it does at best, so the coefficient there is of little use.", "The highest power factor is sought among the dopings of 10¹⁷ to 10²¹ per cm³ that give the coefficient the carriers' own sign, and leave the Fermi level within 0.5 eV of the gap. At 300, 600 and 900 K it is still rising at one of those limits."]}, "run_times": {"this_property": ["r²SCAN+SOC single point with band energies, 2 runs (32 atoms, 24 k-points): 87 s (bands at 36 k-points) and 1.9 min (bands at 26 k-points) on 16 vCPUs (Intel Xeon).", "r²SCAN+SOC single point with band energies (32 atoms, 24 k-points, bands at 80 k-points): 4.5 min on 16 vCPUs (Intel Xeon).", "BoltzTraP2, band interpolation and Boltzmann transport, 3 runs (32 atoms, 40 bands): from 32 s to 33 s (both of those: 100 irreducible k-points) on 4 vCPUs (AMD EPYC), summing to 97 s.", "BoltzTraP2, band interpolation and search for valleys (32 atoms, 40 bands, 26 irreducible k-points): 2 s on 4 vCPUs (AMD EPYC).", "Together these used 2.2 vCPU-hours."]}}